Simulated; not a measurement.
{"property": "binding energies and charge levels of a defect pair", "host": "monoclinic HfO₂", "formula": "HfO2", "space_group": "P2_1/c", "defect": "Ba on a site of Hf next to Mg on a site of Hf", "symbol": "Ba_Hf–Mg_Hf", "method": "The defects' values and the gaps are calculated by DFT, and not measured. The main ones are the hybrid HSE06's, with PBE0's and r²SCAN's beside them where those were obtained. The program is the DFT code, a plane-wave PAW code, at 420 eV, with one mean-value k-point in each supercell. In every functional the cell is held at r²SCAN's lattice, and the host's sites and the distances between them are r²SCAN's. At each charge r²SCAN relaxed many starts in the small cell (sites, bonds made or broken, spins and random moves), and the best of those in the main cell. HSE06 then relaxed the best few at the charges that might be stable, with further starts where a carrier might settle on one atom. PBE0, whose gap is wider, relaxed HSE06's lowest states again. Charged cells have Kumagai and Oba's correction (Phys. Rev. B 89, 195205), by our own code, with the static permittivity. Band edges are the perfect crystal's in the same functional, a hybrid's from a coarse mesh plus r²SCAN's change to a fine one, and they aren't shifted to the measured gap. As a check of the size, r²SCAN's lowest structures were relaxed again in the large cell. There is no spin–orbit coupling, dispersion term or vibrational energy. Each run's spin is collinear and fixed. Open shells with no net spin were tried only on dangling bonds in a covalent crystal, or where some moments had turned over by themselves. Holes on separate anions were mostly tried only with parallel spins, so their net spin is undecided.", "known_error": "Against 60 measured levels of pairs, most of them in Si and none a deep one in an oxide, this method's HSE06 missed by 0.09 eV on average and by at most 0.42, so close levels or spins may be in the wrong order, and 14 of the 60 came out metastable or at or beyond a band's edge. Against 18 measured binding energies HSE06 missed by 0.21 eV on average and by at most 0.74, nearly always binding too strongly. Other functionals' values weren't checked against measurements. Levels in wide-gap oxides and nitrides are probably less sure, since they move with the share of exact exchange. The large cell moved about 95% of r²SCAN's levels and bindings by 0.09 eV or less, though it tends to move a layered host's further. Searching 61 defects again, with three times the random moves, found a lower state in HSE06 for 5 of them, by 0.2 to 0.5 eV, and at 7 of 183 stable charges.", "definitions": "The two parts are nearest neighbours of their kinds of site, and an interstitial lies beside its partner or on an atom beside it. A binding energy is the separate parts' energy less the pair's, so it's positive where they attract. At a fixed charge the parts share it in the cheapest way that their counted states allow, which may leave a hole (h⁺) or an electron (e⁻) to the crystal. At a given Fermi level each has its own stable charge, and electrons come and go at that level. A neutral defect is the lowest of its neutral state and its charged ones with their carriers given to the crystal, at the band's edge or self-trapped. Each charge has the lowest sites, shape and spin that were found for it, so a level may join states on unlike sites. Levels are thermodynamic. Stable charges, structures and unlabelled values are HSE06's. A level at or just beyond an edge is of a localised state, and may lie inside the real gap, above all where HSE06's is too narrow. Another functional's values are for the same charges, from its own valence band, and may lie outside its own gap. They're left out where no such state was obtained in it, or its lowest isn't counted. A state isn't counted if a carrier has over 30% of its weight spread on the far half of the atoms, so shallow, hydrogen-like levels are missing, and such a donor or acceptor shows as charged across the gap. Nor is one in which the host breaks down at an extreme charge, by joining its anions with more holes than the parts bring or by further atoms leaving their sites, though most that have a milder charge's shape do count, as do most pairs with v_O at +2. Such states weren't searched in full. A state's energy is its cell's less the perfect cell's, with its electrons exchanged at the valence band's top and no reservoir for its atoms. Its nearest atoms are in Å from its middle. An atom's moment is the spin in its share of the cell, which can be a neighbour's dangling bond's. A small v is a vacancy.", "notes_with_values_in_HSE06_unless_they_name_another_method": ["Some of these results are doubtful; see the notes after them."], "band_gap_eV": {"HSE06": 5.69, "PBE0": 6.45, "r2SCAN": 4.59}, "binding_energies": {"at_fixed_charge": [{"reaction": "Ba_Hf(0) + Mg_Hf(0) → Ba_Hf–Mg_Hf(0)", "binding_eV": {"HSE06": 1.66, "PBE0": 1.67, "r2SCAN": 1.76, "r2SCAN_in_the_large_cell": 1.72}}, {"reaction": "Ba_Hf(0) + Mg_Hf(-2) → Ba_Hf–Mg_Hf(-2)", "binding_eV": {"HSE06": 1.84, "PBE0": 1.85, "r2SCAN": 1.81, "r2SCAN_in_the_large_cell": 1.8}}, {"reaction": "Ba_Hf(-2) + Mg_Hf(-2) → Ba_Hf–Mg_Hf(-4)", "binding_eV": {"HSE06": -0.31, "PBE0": -0.3, "r2SCAN": -0.26, "r2SCAN_in_the_large_cell": -0.32}}], "by_fermi_level_in_HSE06": [{"fermi_level": "the host's own trapped hole's", "reaction": "Ba_Hf(+1) + Mg_Hf(+2) + 3 e⁻ → Ba_Hf–Mg_Hf(0)", "doubt": "Undecided, since in HSE06 it would move by -1.1 eV with the rearranged states that aren't counted.", "binding_eV": {"HSE06": 0.5}}, {"fermi_level": "mid-gap", "reaction": "Ba_Hf(-2) + Mg_Hf(-2) → Ba_Hf–Mg_Hf(-4)", "binding_eV": {"HSE06": -0.31}}, {"fermi_level": "the conduction band's bottom", "reaction": "Ba_Hf(-2) + Mg_Hf(-2) → Ba_Hf–Mg_Hf(-4)", "binding_eV": {"HSE06": -0.31}}], "between_neutral_defects_in_HSE06": {"binding_eV": {"HSE06": 1.66}, "with_their_carriers_in_the_crystal": []}, "further_apart_in_r2SCAN": {"charge": -4, "about": "Some pairings beyond nearest neighbours, on the nearest pair's kinds of site, each relaxed once at its spin, with no search. A negative energy means that it's bound more strongly.", "pairings": [{"sites_apart_Å": 4.54, "energy_above_the_nearest_pair_eV": {"r2SCAN": 0.2}}]}}, "stable_charges_in_HSE06": [0, -2, -4], "charge_transition_levels": [{"transition": "(0/-2)", "above_valence_band_eV": {"HSE06": 1.23, "PBE0": 1.61, "r2SCAN": 0.45, "r2SCAN_in_the_large_cell": 0.44}, "below_conduction_band_in_HSE06_eV": 4.46}, {"transition": "(-2/-4)", "above_valence_band_eV": {"HSE06": 2.64, "PBE0": 3.03, "r2SCAN": 1.83, "r2SCAN_in_the_large_cell": 1.87}, "below_conduction_band_in_HSE06_eV": 3.04}], "levels_of_metastable_charges_between": [{"transition": "(0/-1)", "above_valence_band_eV": {"HSE06": 1.43, "r2SCAN": 0.51}, "below_conduction_band_in_HSE06_eV": 4.26}, {"transition": "(-1/-2)", "above_valence_band_eV": {"HSE06": 1.02, "r2SCAN": 0.39}, "below_conduction_band_in_HSE06_eV": 4.66}, {"transition": "(-2/-3)", "above_valence_band_eV": {"HSE06": 2.65, "PBE0": 3.04, "r2SCAN": 1.71, "r2SCAN_in_the_large_cell": 1.75}, "below_conduction_band_in_HSE06_eV": 3.04}, {"transition": "(-3/-4)", "above_valence_band_eV": {"HSE06": 2.64, "PBE0": 3.02, "r2SCAN": 1.95, "r2SCAN_in_the_large_cell": 1.99}, "below_conduction_band_in_HSE06_eV": 3.05}], "parts_alone": {"Ba_Hf": {"stable_charges_in_HSE06": [1, 0, -2], "charge_transition_levels": [{"transition": "(+1/0)", "above_valence_band_eV": {"HSE06": 0.71, "r2SCAN": 0.14}, "below_conduction_band_in_HSE06_eV": 4.97}, {"transition": "(0/-2)", "above_valence_band_eV": {"HSE06": 1.57, "PBE0": 1.95, "r2SCAN": 0.79, "r2SCAN_in_the_large_cell": 0.81}, "below_conduction_band_in_HSE06_eV": 4.12}], "levels_of_metastable_charges_between": [{"transition": "(0/-1)", "above_valence_band_eV": {"HSE06": 1.62, "PBE0": 2.01, "r2SCAN": 0.71, "r2SCAN_in_the_large_cell": 0.7}, "below_conduction_band_in_HSE06_eV": 4.06}, {"transition": "(-1/-2)", "above_valence_band_eV": {"HSE06": 1.51, "PBE0": 1.89, "r2SCAN": 0.88, "r2SCAN_in_the_large_cell": 0.92}, "below_conduction_band_in_HSE06_eV": 4.18}]}, "Mg_Hf": {"stable_charges_in_HSE06": [2, 1, 0, -2], "charge_transition_levels": [{"transition": "(+2/+1)", "above_valence_band_eV": {"HSE06": 0.16, "PBE0": 0.54}, "below_conduction_band_in_HSE06_eV": 5.53}, {"transition": "(+1/0)", "above_valence_band_eV": {"HSE06": 0.61, "PBE0": 0.99}, "below_conduction_band_in_HSE06_eV": 5.08}, {"transition": "(0/-2)", "above_valence_band_eV": {"HSE06": 1.32, "PBE0": 1.7, "r2SCAN": 0.48, "r2SCAN_in_the_large_cell": 0.48}, "below_conduction_band_in_HSE06_eV": 4.37}], "levels_of_metastable_charges_between": [{"transition": "(0/-1)", "above_valence_band_eV": {"HSE06": 1.61, "PBE0": 1.99, "r2SCAN": 0.58, "r2SCAN_in_the_large_cell": 0.6}, "below_conduction_band_in_HSE06_eV": 4.08}, {"transition": "(-1/-2)", "above_valence_band_eV": {"HSE06": 1.03, "PBE0": 1.42, "r2SCAN": 0.37, "r2SCAN_in_the_large_cell": 0.36}, "below_conduction_band_in_HSE06_eV": 4.66}]}}, "states": [{"method": "HSE06", "charge": 0, "stable_for_fermi_levels_eV": [0.0, 1.23], "net_spin_μB": 0, "structure": "One O lies between the sites, with 1 O at 1.45 Å, 1 Mg at 2.00 Å, 2 Hf at 2.13 to 2.77 Å and 1 Ba at 2.71 Å. One O lies between the sites, with 1 O at 1.45 Å, 1 Hf at 2.09 Å and 1 Ba at 2.73 Å. One Ba lies 0.62 Å from a 7-fold site of Hf, with 9 O at 2.40 to 3.27 Å. One Mg lies 0.42 Å from a 7-fold site of Hf, with 6 O at 1.96 to 2.40 Å. A 3-fold site of O is empty, 3.61 Å from the O, 1.26 Å from the O and 1.87 Å from the Ba. A 3-fold site of O is empty, 1.19 Å from the O, 3.60 Å from the O and 1.55 Å from the Ba. The two empty sites are 2.83 Å apart.", "energy_eV": {"HSE06": 23580.086}, "of_which_Kumagai_Oba_correction_eV": 0, "nearest_atoms": ["O 1.11 -1.14 0.71", "O -0.58 2.74 0.21", "Ba -1.16 0.09 -0.11", "Mg 1.17 -2.68 -0.57", "O 2.38 -1.16 1.40", "O -0.18 4.13 0.32", "O -0.67 -3.35 -0.60", "O 2.32 -3.93 -1.58", "O 0.33 -1.55 -2.11", "Hf 1.43 2.86 -0.34", "Hf 0.77 -0.11 2.55", "O 1.90 -3.80 1.11", "Hf -1.33 2.56 -2.64", "O -2.52 -1.34 -1.48", "O 2.85 -1.17 -1.40", "O -2.75 1.43 -1.64", "O 0.47 3.46 -2.15", "O -0.91 0.85 2.28", "O 1.83 1.39 1.10", "O -0.15 0.95 -3.10", "O -2.86 -1.38 1.31", "O -2.36 4.04 -1.37", "O -2.79 3.95 1.29", "Hf 3.41 0.24 0.04", "O -0.42 -1.70 3.00", "O -3.31 1.45 1.15"], "next_state_found": {"method": "HSE06", "higher_by_eV": {"HSE06": 0.16}, "net_spin_μB": 0, "structure": "One O lies between the sites, with 1 O at 1.44 Å, 1 Mg at 2.00 Å, 2 Hf at 2.12 to 2.74 Å and 1 Ba at 2.64 Å. One O lies between the sites, with 1 O at 1.44 Å, 2 Hf at 2.32 to 2.37 Å and 1 Ba at 2.56 Å. One Ba lies 0.81 Å from a 7-fold site of Hf, with 10 O at 2.34 to 3.24 Å. One Mg lies 0.47 Å from a 7-fold site of Hf, with 6 O at 1.96 to 2.43 Å. A 3-fold site of O is empty, 3.66 Å from the O, 1.54 Å from the O and 2.05 Å from the Ba. A 3-fold site of O is empty, 1.26 Å from the O, 3.04 Å from the O and 1.41 Å from the Ba. The two empty sites are 2.83 Å apart."}}, {"method": "HSE06", "charge": -1, "stable_for_fermi_levels_eV": null, "net_spin_μB": 1, "structure": "One O lies between the sites, with 1 O at 1.44 Å, 1 Mg at 2.06 Å, 2 Hf at 2.10 to 2.83 Å and 1 Ba at 2.66 Å. One Ba lies 0.62 Å from a 7-fold site of Hf, with 9 O at 2.35 to 3.37 Å. One Mg lies 0.51 Å from a 7-fold site of Hf, with 5 O at 1.96 to 2.06 Å. A 3-fold site of O is empty, 1.30 Å from the O, 1.43 Å from the Ba and 2.58 Å from the Mg. Its largest moments, in μB, are 0.69 on O and 0.28 on O.", "energy_eV": {"HSE06": 23581.516}, "of_which_Kumagai_Oba_correction_eV": 0.297}, {"method": "HSE06", "charge": -2, "stable_for_fermi_levels_eV": [1.23, 2.64], "net_spin_μB": 0, "structure": "One O lies between the sites, with 1 O at 1.44 Å, 1 Mg at 2.01 Å, 2 Hf at 2.14 to 2.73 Å and 1 Ba at 2.64 Å. One Ba lies 0.70 Å from a 7-fold site of Hf, with 9 O at 2.36 to 3.29 Å. One Mg lies 0.43 Å from a 7-fold site of Hf, with 6 O at 1.97 to 2.39 Å. A 3-fold site of O is empty, 1.24 Å from the O, 1.43 Å from the Ba and 2.41 Å from the Mg.", "energy_eV": {"HSE06": 23582.539}, "of_which_Kumagai_Oba_correction_eV": 0.734, "nearest_atoms": ["O 0.85 0.05 0.60", "Ba -1.46 1.06 -0.17", "Mg 0.89 -1.49 -0.69", "O 2.12 0.04 1.29", "O -0.96 -2.15 -0.70", "O 2.03 -2.76 -1.69", "O 0.05 -0.38 -2.25", "Hf 0.48 1.12 2.41", "O 1.61 -2.60 0.99", "O -0.84 3.27 -0.73", "O -2.86 -0.20 -1.63", "O 2.56 0.01 -1.50", "O -1.18 2.10 2.15", "O -3.22 -0.24 1.22", "O 1.50 2.60 1.00", "Hf 3.08 1.48 -0.09", "O -3.18 2.55 -1.76", "O -0.72 -0.49 2.86", "O -3.63 2.62 1.06"], "next_state_found": {"method": "HSE06", "higher_by_eV": {"HSE06": 1.42}, "net_spin_μB": 2, "structure": "One Ba lies 0.52 Å from a 7-fold site of Hf, with 8 O at 2.38 to 3.12 Å. One Mg lies 0.32 Å from a 7-fold site of Hf, with 6 O at 1.99 to 2.35 Å. Those two atoms are 3.61 Å apart. Of the host's other atoms, these have drawn together: O–Hf from 3.57 to 2.75 Å. Its largest moments, in μB, are 0.70 on O, 0.57 on O and 0.39 on O."}}, {"method": "HSE06", "charge": -3, "stable_for_fermi_levels_eV": null, "net_spin_μB": 1, "structure": "One Ba lies 0.54 Å from a 7-fold site of Hf, with 8 O at 2.37 to 3.13 Å. One Mg lies 0.32 Å from a 7-fold site of Hf, with 6 O at 1.98 to 2.34 Å. Those two atoms are 3.58 Å apart. Of the host's other atoms, these have drawn together: O–Hf from 3.57 to 2.71 Å. Its largest moments, in μB, are 0.56 on O and 0.40 on O.", "energy_eV": {"HSE06": 23585.189}, "of_which_Kumagai_Oba_correction_eV": 1.403}, {"method": "HSE06", "charge": -4, "stable_for_fermi_levels_eV": [2.64, 5.69], "net_spin_μB": 0, "structure": "One Ba lies 0.46 Å from a 7-fold site of Hf, with 8 O at 2.39 to 3.26 Å. One Mg lies on a 7-fold site of Hf, with 6 O at 1.99 to 2.31 Å. Those two atoms are 3.57 Å apart. Of the host's other atoms, these have drawn together: O–Hf from 3.57 to 2.53 Å.", "energy_eV": {"HSE06": 23587.824}, "of_which_Kumagai_Oba_correction_eV": 2.228, "nearest_atoms": ["Ba -1.28 1.22 0.22", "Mg 1.28 -1.22 -0.22", "O 0.97 0.55 0.63", "O -0.55 -2.07 -0.33", "O 2.41 -2.66 -1.29", "O 0.49 -0.39 -2.01", "O 2.00 -2.50 1.38", "O 2.97 0.04 -1.14", "O -0.45 3.38 -0.36", "O -2.49 -0.17 -1.31", "O -0.73 2.17 2.50", "O -2.88 -0.21 1.61", "O -2.82 2.64 -1.43", "O -3.26 2.69 1.43"], "next_state_found": {"method": "HSE06", "higher_by_eV": {"HSE06": 0.24}, "net_spin_μB": 0, "structure": "One Ba lies on a 7-fold site of Hf, with 7 O at 2.34 to 2.58 Å. One Mg lies on a 7-fold site of Hf, with 6 O at 2.04 to 2.26 Å. Those two atoms are 3.92 Å apart."}}, {"method": "HSE06", "charge": -6, "stable_for_fermi_levels_eV": null, "net_spin_μB": 0, "structure": "One Ba lies 0.49 Å from a 7-fold site of Hf, with 8 O at 2.38 to 2.97 Å. One Mg lies on a 7-fold site of Hf, with 6 O at 1.98 to 2.29 Å. Those two atoms are 3.53 Å apart. Of the host's other atoms, these have drawn together: O–Hf from 3.57 to 2.58 Å.", "energy_eV": {"HSE06": 23600.398}, "of_which_Kumagai_Oba_correction_eV": 4.08}], "search": {"charges_tried": [-6, -5, -4, -3, -2, -1, 0, 1], "r2SCAN_relaxations_in_the_small_cell": 446, "r2SCAN_relaxations_in_the_main_cell": 47, "HSE06_relaxations": 49}, "host_crystal": {"lattice": "relaxed in r²SCAN", "primitive_cell_Å": ["5.1140 0.0000 -0.0063", "0.0000 5.1815 0.0000", "-0.8642 0.0000 5.2243"], "atoms_Å": ["Hf 0.8923 0.2168 1.5230", "Hf 3.3574 4.9648 3.6950", "Hf 3.7896 2.8075 1.0828", "Hf 0.4602 2.3740 4.1351", "O -0.1845 3.8465 2.7241", "O 4.4343 1.3350 2.4938", "O 4.0022 1.2557 5.1060", "O 0.2476 3.9258 0.1120", "O 1.6318 0.8613 3.4243", "O 2.6180 4.3202 1.7937", "O 2.1859 3.4521 4.4058", "O 2.0639 1.7294 0.8121"], "static_permittivity_in_r2SCAN_xx_yy_zz": [19.8, 18.3, 15.0], "supercells": {"small": {"atoms": 96, "nearest_image_Å": 10.6}, "main": {"atoms": 144, "nearest_image_Å": 12.4, "matrix": [[-1, 2, -1], [1, 2, 1], [2, -1, -1]], "k_point": [0.23, -0.23, -0.208]}, "large": {"atoms": 288, "nearest_image_Å": 15.9}}}, "notes_on_the_results": {"notes_with_values_in_HSE06_unless_they_name_another_method": ["Ba_Hf–Mg_Hf(0) has more of the host's atoms off their sites than at -4, so its further carriers may be held by the rearranged host as much as by the defect.", "Ba_Hf–Mg_Hf(-2) has more of the host's atoms off their sites than at -4, so its further carriers may be held by the rearranged host as much as by the defect.", "Ba_Hf–Mg_Hf(+1) has a state in which atoms of the host have joined or left their sites to take the further holes, which isn't counted. It would lie under the less positive charges for a Fermi level below 0.57 eV.", "Ba_Hf(+1) has more of the host's atoms off their sites than at -2, so its further carriers may be held by the rearranged host as much as by the defect.", "Ba_Hf(+1) wasn't searched in full, and its shape wasn't carried to further charges or to pairs, so a pair's binding against it may be too weak.", "Ba_Hf(0) has more of the host's atoms off their sites than at -2, so its further carriers may be held by the rearranged host as much as by the defect.", "Ba_Hf(+2) has a state in which atoms of the host have joined or left their sites to take the further holes, which isn't counted. It would lie under the less positive charges for a Fermi level below 0.75 eV.", "Mg_Hf(+2) has more bonds between the host's anions than at -2, so its further holes may be held by the rearranged host as much as by the defect.", "Mg_Hf(+1) has more bonds between the host's anions than at -2, so its further holes may be held by the rearranged host as much as by the defect.", "Mg_Hf(+1) has a state in which atoms of the host have joined or left their sites to take the further holes, which isn't counted. It would lie under the less positive charges for a Fermi level below 0.79 eV. The state that is given lies 0.19 eV above it.", "Mg_Hf(+2) has a state in which atoms of the host have joined or left their sites to take the further holes, which isn't counted. It would lie under the less positive charges for a Fermi level below 0.81 eV. The state that is given lies 0.86 eV above it.", "In HSE06 the host traps a hole by itself, 0.10 eV from the band's edge, so a further one that a defect holds no more than 0.05 eV deeper isn't counted."]}, "run_times": ["search of many r²SCAN relaxations, four at a time, in the small cell, 12 runs (96 atoms): 1,243 to 3,848 s each on 16 vCPUs (AMD EPYC).", "r²SCAN relaxation, in the main cell, 49 runs: 65 to 586 s each on 8 vCPUs (AMD EPYC, Intel Xeon).", "HSE06 band edges, in the primitive cell (12 atoms): 17 s on 32 vCPUs (AMD EPYC).", "r²SCAN band edges, in the primitive cell, 2 runs (12 atoms): 8 to 42 s each on 32 vCPUs (AMD EPYC).", "HSE06 relaxation, in the main cell, 50 runs: 7 to 50 s each on one H100.", "r²SCAN relaxation, in the large cell: 94 s on 32 vCPUs (AMD EPYC).", "r²SCAN relaxation, in the large cell, 4 runs: 7 to 14 s each on one H100.", "PBE0 relaxation, in the main cell, 5 runs: 6 to 11 s each on one H100.", "PBE0 band edges, in the primitive cell (12 atoms): 15 s on 32 vCPUs (AMD EPYC)."]}